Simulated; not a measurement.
{"formula": "CrPa(PO4)2", "space_group": "C2/m", "property": "refractive index and optical absorption", "method": {"name": "r²SCAN+U by independent particles, moved to HSE06's gap, without excitons, local fields, phonons or spin–orbit coupling", "program": "dft", "known_error": "We have no test on magnets, and in our tests on 54 other crystals with direct gaps over 1.2 eV, it missed the refractive index measured below the gap by 3% on average."}, "notes": ["Spin–orbit coupling, which is left out, splits a partly filled f shell, and may change the gap and this spectrum markedly.", "The onsets share the error of HSE06's gap. We have no test on such magnets, and in our tests on four magnetic dioxides of actinides HSE06 missed the measured gap by 0.3 eV on average.", "Coordinates of k are in the reciprocal axes of the conventional cell.", "The remaining notes are on the crystal's structure and ground state.", "Few compounds of Pa have been made, so a missing competing phase is likelier than usual.", "A partly filled 5f shell has several states in r²SCAN, and a calculation can end in one that is up to 0.1 eV per atom above the lowest, with another gap and another ranking of the magnetic orders.", "r²SCAN puts the filled 5f levels of protactinium too high and the empty ones too low, so the real gap may be much wider than r²SCAN's, as it was by 1.5 to 2 eV in our tests of three dioxides.", "With spin–orbit coupling a gap in r²SCAN+U is usually too narrow, so it needn't be nearer the real one than the gap without.", "r²SCAN+U can choose the wrong magnetic order, or give one to a crystal that really has none.", "With a U, an order of the d orbitals can distort a crystal far more than it really does."], "caution": "Some of these results are doubtful; see the notes after them.", "structure": {"cell": {"a": 10.513, "b": 5.2, "c": 7.255, "beta": 131.6}, "sites": [["Cr", "2a", 0, 0, 0], ["Pa", "2c", 0, 0, 0.5], ["P", "4i", 0.4109, 0, 0.6727], ["O", "4i", 0.2765, 0, 0.6962], ["O", "4i", 0.3409, 0, 0.4112], ["O", "8j", 0.0206, 0.252, 0.8025]], "relaxed_in": "r²SCAN+U (U = 1 eV on Cr)", "starting_structure": "a calculated one from the Alexandria database"}, "values": {"refractive_index_at_long_wavelengths": 1.77, "electronic_permittivity": 3.13, "refractive_index_at_589_nm": 1.79, "refractive_index_at_589_nm_by_polarisation": {"at 63° from c": 1.75, "along b": 1.78, "at 21° from a": 1.84}, "birefringence_at_long_wavelengths": 0.078, "birefringence_at_589_nm": 0.082, "abbe_number": 46, "onset_of_direct_absorption_at_1_per_μm_eV": 3.63, "onset_above_band_gap_eV": 0.48, "onset_of_direct_absorption_at_10_per_μm_eV": 5.61, "direct_absorption_at_589_nm_per_μm": 0, "efficiency_of_an_ideal_solar_cell_0.5_μm_thick_by_direct_absorption_percent": 1.0}, "ground_state": {"method": "r²SCAN+U", "program": "dft", "energy_above_hull_meV_per_atom": 83, "magnetic_order": "ferromagnetic", "kind_of_order_is_decided_in_this_method": false}, "notes_on_the_results": {"notes": ["Every transition is moved up by 2.13 eV, which makes the least direct gap 3.15 eV, as in HSE06. That is also its band gap.", "The transition across r²SCAN+U's least direct gap, at the zone-boundary point k = (0.5, 0.5, −0.5), is forbidden or nearly so: its Kane energy 2|p|²/m is under 0.01 eV. No transition at that point up to 3.0 eV higher has a mean Kane energy of 1 eV.", "Direct absorption that is under 1 per μm, but can still matter in a thick piece, begins at the least direct gap of 3.15 eV.", "Some polarisation reaches 1 per μm at 3.18 eV, and each has done so by 4.26 eV. But they don't all reach it at once until 4.69 eV.", "Up to 10 eV, the mean ε₂, smoothed by 0.1 eV, has peaks of 0.57 at 5.6 eV and 1.5 at 7.7 eV.", "Sunlight (AM1.5G) offers 1.2 mA/cm² above the band gap of 3.15 eV, of which a film 500 nm thick on a mirror, with no reflection at its front, absorbs 0.4. With only the radiative loss of a perfect absorber with that gap, a film's efficiency would be 1.0%. That is as uncertain as the absorption near the edge.", "The shift exceeds the gap that it corrects, so the strength of the absorption near the edge is uncertain. Where that absorption is strong, the index is uncertain too, even at long wavelengths. In a magnet one shift for all transitions is crude, and those within an ion's own shell, which colour many such crystals, are missing. With Pa, spin–orbit coupling could lower the edge by anything from almost nothing to about 1.2 eV, and no value from this spectrum is corrected for that. If p, d or f levels of Pa form a band edge, spin–orbit coupling mixes them, which can brighten a weak or forbidden transition, though not one that parity forbids, and can shrink the spread between polarisations. r²SCAN+U misplaces the f levels of Pa, so the transitions from or to them are unreliable.", "The remaining notes are on the crystal's structure and ground state.", "The crystal's relaxation moved far from the starting structure.", "The crystal's relaxation began in space group P-3m1 with 12 atoms in the primitive cell, and didn't keep that symmetry.", "The ground state's moments on protactinium are the spins alone, without the orbital moments that spin–orbit coupling brings. The real moments on protactinium, and their order, may be quite different, or they may vanish.", "The magnetic order is undecided, since the lowest states are too close to rank with confidence.", "The gap depends on the order: in r²SCAN+U and on the same k-points, another state, with opposed spins and no net moment, has a gap that is 0.09 eV wider."]}, "run_times": {"this_property": ["HSE06 single point with band energies, 2 runs (12 atoms, 45 k-points, bands at 6 k-points, spin-polarised): 2.5 to 4.5 min each on 16 vCPUs (Intel Xeon).", "PBEsol+U single point, 3 runs (12 atoms, 18 k-points, spin-polarised): 16 to 42 s each on 4 vCPUs (Intel Xeon), summing to 97 s.", "PBEsol+U search for the lowest filling of the orbitals (12 atoms, 18 k-points, spin-polarised, light settings): 1.8 min on 4 vCPUs (Intel Xeon).", "r²SCAN+U single point with independent-particle optics, 2 runs (12 atoms, 288 k-points, spin-polarised): 1.7 min (1 k-point for the optics, 33 empty bands) and 5.0 min (51 empty bands, k·p interpolation between the k-points) on 16 vCPUs (Intel Xeon).", "Together these used 3.9 vCPU-hours."]}}